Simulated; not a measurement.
{"formula": "K2CeScTe4", "space_group": "P2/m", "property": "band gap", "method": {"name": "HSE06, without phonons or spin–orbit coupling", "program": "dft", "known_error": "We have no test on such magnets, and in our tests on 44 magnetic insulators of 3d metals HSE06 missed the measured gap by 0.7 eV on average."}, "notes": ["Whether the gap is direct is judged in the zone of the magnetic cell, which is twice as large as the crystal's primitive cell and folds its bands.", "Spin–orbit coupling, which is left out, splits a partly filled f shell, and may change this gap markedly.", "The remaining notes are on the crystal's structure and ground state.", "r²SCAN leaves the 4f electron of trivalent Ce at the Fermi level, which can make an insulator a metal. A partly filled 4f shell has several states in r²SCAN, and a calculation can end in one that is up to 0.1 eV per atom above the lowest.", "r²SCAN+rVV10 can choose the wrong magnetic order, or give one to a crystal that really has none."], "caution": "The crystal's structure or ground state is in some doubt; see the notes after the results.", "values": {"band_gap_eV": 1.82, "gap_type": "indirect, but nearly direct", "least_direct_gap_eV": 1.84, "band_gap_with_spin_orbit_eV": null}, "structure": {"cell": {"a": 7.753, "b": 4.459, "c": 8.483, "beta": 107.6}, "sites": [["K", "1a", 0, 0, 0], ["K", "1e", 0.5, 0.5, 0], ["Ce", "1f", 0, 0.5, 0.5], ["Sc", "1g", 0.5, 0, 0.5], ["Te", "2m", 0.2569, 0, 0.7135], ["Te", "2n", 0.2823, 0.5, 0.2958]], "relaxed_in": "r²SCAN+rVV10", "starting_structure": "a calculated one from the Alexandria database"}, "ground_state": {"method": "r²SCAN+rVV10", "program": "dft", "energy_above_hull_meV_per_atom": 23, "band_gap_eV": 0.73, "band_gap_with_spin_orbit_eV": 0.68, "magnetic_order": "antiferromagnetic", "kind_of_order_is_decided_in_this_method": false}, "notes_on_the_results": {"notes": ["HSE06 with spin–orbit coupling isn't set up here for magnets. The change that the coupling makes in r²SCAN+rVV10 would leave a gap of 1.77 eV, but what it does to this partly filled shell there needn't hold in HSE06.", "The remaining notes are on the crystal's structure and ground state.", "The magnetic order is undecided, since the lowest states are too close to rank with confidence."]}, "run_times": {"this_property": ["HSE06 single point with band energies (16 atoms, 20 k-points, bands at 8 k-points, spin-polarised): 8.2 min on 32 vCPUs (Intel Xeon)."]}}